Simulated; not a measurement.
{"formula": "K3B6O10Cl", "space_group": "R3m", "property": "relaxed structure and ground state", "method": {"name": "vdW-DF2", "program": "VASP 6.6.1", "in_general": "The crystal is relaxed with density functional theory in VASP, a plane-wave PAW code, using vdW-DF2, a nonlocal van der Waals functional, with spin. DFT starts from a learned potential's guess (PET-MAD or PET-OMat) where that lies near the starting structure, and from the starting structure too where the guess goes far. A few collinear magnetic orders are tried wherever a moment survives, and the relaxation keeps the starting symmetry unless such an order lowers it. All this is at 0 K, for perfectly ordered crystals, without zero-point energy, spin–orbit coupling or a Hubbard U. VASP gives the energies, forces and stresses, and our own optimiser moves the atoms and the cell, with the stress corrected for the finite cutoff."}, "values": {"volume_Å3_per_atom": 13.54, "density_g_per_cm3": 2.32, "formation_energy_eV_per_atom": -2.583, "band_gap_eV": 5.04, "least_direct_gap_eV": 5.04, "magnetic_order": "none"}, "structure": {"cell": {"a": 10.22, "c": 8.98}, "sites": [["K", "9b", 0.154, 0.846, 0], ["B", "9b", 0.1502, 0.8498, 0.5533], ["B", "9b", 0.2457, 0.7543, 0.3355], ["O", "3a", 0, 0, 0.6618], ["O", "9b", 0.2221, 0.7779, 0.4921], ["O", "18c", 0.0996, 0.4324, 0.2565], ["Cl", "3a", 0, 0, 0.2085]], "relaxed_in": "vdW-DF2", "starting_structure": "a measured one from the Crystallography Open Database", "before_relaxation": {"space_group": "R3m", "cell": {"a": 10.062, "c": 8.836}, "sites": [["K", "9b", 0.1538, 0.8462, 0], ["B", "9b", 0.1508, 0.8492, 0.5546], ["B", "9b", 0.2459, 0.7541, 0.336], ["O", "3a", 0, 0, 0.6602], ["O", "9b", 0.2232, 0.7768, 0.4936], ["O", "18c", 0.0991, 0.4316, 0.2577], ["Cl", "3a", 0, 0, 0.2112]]}}, "measured": ["Measured at an unlisted temperature: a = 10.062 Å and c = 8.836 Å (Wu et al., Journal of the American Chemical Society, 2011; COD 4106144). The relaxed volume is 4.8% larger. In the measured cell, the relaxed fractional coordinates put every atom within 0.03 Å of its measured place."], "notes_on_the_results": {"notes": ["Relaxed K₃B₆O₁₀Cl: space group R3m, 20 atoms in the primitive cell, 13.54 Å³ per atom, 2.32 g/cm³", "Neighbours: K has 6 O (2 at 2.81, 2 at 2.82 and 2 at 2.90 Å) and 2 Cl at 3.31 and 3.37 Å. B1 has 3 O (2 at 1.38 and 1 at 1.39 Å). B2 has 4 O (1 at 1.47, 2 at 1.48 and 1 at 1.55 Å). O1 has 3 B at 1.55 Å. O2 and O3 have 2 B at 1.38 to 1.48 Å (125 to 130° apart) and 2 K at 2.81 to 2.90 Å. Cl has 6 K (3 at 3.31 and 3 at 3.37 Å). The shortest K–B distance is 3.18 Å.", "Formation energy: −2.583 eV per atom, from bcc K (space group Im-3m), α-rhombohedral B (space group R-3m), O₂ molecules and Cl₂ molecules.", "Magnetism: no moments survive from a start with parallel spins.", "Band gap (vdW-DF2): 5.04 eV, direct, at Γ."]}, "run_times": {"this_calculation": ["VASP, vdW-DF2 single point, 2 runs (20 atoms): 37 s (3×3×3 k-mesh, spin-polarised, light settings) and 49 s (100 k-points) on 32 vCPUs.", "The learned potential PET-OMat, finite-difference Hessian to precondition DFT's relaxation (20 atoms): 12 s on 4 vCPUs (Intel Xeon).", "VASP, vdW-DF2 relaxation (20 atoms, 3×3×3 k-mesh, 5 steps): 3.7 min on 32 vCPUs (Intel Xeon).", "VASP, vdW-DF2 single point with band energies (20 atoms, 54 k-points, bands at 42 k-points): 72 s on 32 vCPUs (Intel Xeon).", "Together these used 3.4 vCPU-hours."]}}